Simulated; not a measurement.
{"formula": "Tl2HgSiSe4", "space_group": "I-42m", "property": "effective masses", "method": {"name": "r²SCAN+rVV10 without spin–orbit coupling or phonons, as the bare bands' conductivity masses, averaged over each edge's carriers at 300 K", "program": "The DFT code and BoltzTraP2 26.3.1", "known_error": "Without spin–orbit coupling, masses in compounds of Tl, Pb, Bi, Po or At can be far off, and in our tests on two lead chalcogenides were about four times the measured ones or more."}, "notes": ["A carrier's mass is the harmonic mean over directions.", "The distance to the next band is the least at one k-point, among the states within 0.1 eV of the edge.", "Spin–orbit coupling on its heavy atoms can change the masses markedly.", "Coordinates of k are in the reciprocal axes of the conventional cell.", "The remaining notes are on the crystal's structure and ground state.", "Without spin–orbit coupling, a narrow gap in r²SCAN+rVV10 of a compound of Sb, Te, Hg or Tl can be too wide as well as too narrow.", "With spin–orbit coupling a gap in r²SCAN+rVV10 is usually too narrow, so it needn't be nearer the real one than the gap without."], "values": {"electron_mass_mₑ": 0.51, "electron_masses_by_direction_mₑ": {"in the ab plane": 0.69, "along c": 0.34}, "electron_density_of_states_mass_mₑ": 0.53, "effective_density_of_conduction_states_at_300_K_per_cm3": 9.6e+18, "conduction_bottom_at": "zone-boundary point k = (1, 0, 0)", "distance_to_the_next_conduction_band_eV": 1.16, "hole_mass_mₑ": 0.75, "hole_masses_by_direction_mₑ": {"in the ab plane": 0.53, "along c": 4.0}, "hole_density_of_states_mass_mₑ": 1.3, "effective_density_of_valence_states_at_300_K_per_cm3": 3.6e+19, "valence_top_at": "zone-boundary point k = (1, 0, 0)", "distance_to_the_next_valence_band_eV": 0.47}, "structure": {"cell": {"a": 7.969, "c": 6.744}, "sites": [["Tl", "4c", 0, 0.5, 0], ["Hg", "2a", 0, 0, 0], ["Si", "2b", 0, 0, 0.5], ["Se", "8i", 0.1627, 0.1627, 0.294]], "relaxed_in": "r²SCAN+rVV10", "starting_structure": "a calculated one from the Materials Project"}, "ground_state": {"method": "r²SCAN+rVV10", "program": "dft", "energy_above_hull_meV_per_atom": 0, "magnetic_order": "none"}, "run_times": {"this_property": ["r²SCAN+rVV10 single point with band energies, 2 runs (8 atoms, 45 k-points): 22 s (bands at 36 k-points) and 31 s (bands at 77 k-points) on 4 vCPUs (AMD EPYC).", "r²SCAN+rVV10 single point with band energies, 4 runs (8 atoms, 45 k-points): from 12 s (bands at 194 k-points) to 19 s (bands at 320 k-points) on 16 vCPUs (AMD EPYC), summing to 61 s.", "BoltzTraP2, band interpolation and Boltzmann transport (8 atoms, 2 bands, 387 irreducible k-points): 10 s on 4 vCPUs (AMD EPYC).", "Together these used 20 vCPU-minutes."]}}